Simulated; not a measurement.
{"formula": "GeSb4S7", "space_group": "P-3m1", "property": "Seebeck coefficient against doping and temperature", "of": {"carriers": "holes"}, "method": {"name": "Boltzmann equation at a constant relaxation time, on HSE06's bands with spin–orbit coupling, as our own script fitted them to its levels and r²SCAN's", "program": "The DFT code and BoltzTraP2 26.3.1", "known_error": "In our tests on 16 doped crystals with gaps under 1 eV in r²SCAN, it missed 66 measured coefficients by 20 μV/K in the median, and nine in ten by under 70."}, "notes": ["BoltzTraP2 interpolated the bands from 61 k-points that symmetry leaves distinct, and misses further points near the edges by about 14 meV.", "Each mass is that of one parabolic band with as many holes and the same conductivity or Seebeck coefficient. Those are of the holes alone, and count the undoped crystal's own among them.", "The values without an axis are for grains of all orientations side by side.", "While one sign of carrier conducts, the coefficient depends on how the relaxation time changes with energy, and not on its length. The second set of values has scattering in proportion to the density of states, which in doped crystals missed measurements by more, nearly always falling short, and sometimes had the wrong sign.", "The highest power factor is sought among the dopings of 10¹⁷ to 10²¹ per cm³ that give the coefficient the carriers' own sign, and leave the Fermi level within 0.5 eV of the gap.", "Doping only moves the Fermi level in the static crystal's bands, which is crude at 10²¹ per cm³. Phonon drag and polarons are left out, and whether the crystal can be so doped or so heated isn't calculated.", "The remaining notes are on the crystal's structure and ground state.", "Without spin–orbit coupling, a narrow gap in r²SCAN+rVV10 of a compound of Sb, Te, Hg or Tl can be too wide as well as too narrow."], "caution": "Some of these results are doubtful; see the notes after them.", "structure": {"cell": {"a": 3.877, "c": 21.718}, "sites": [["Ge", "1a", 0, 0, 0], ["Sb", "2d", "1/3", "2/3", 0.1544], ["Sb", "2d", "1/3", "2/3", 0.4164], ["S", "1b", 0, 0, 0.5], ["S", "2c", 0, 0, 0.22], ["S", "2d", "1/3", "2/3", 0.6496], ["S", "2d", "1/3", "2/3", 0.9299]], "relaxed_in": "r²SCAN+rVV10", "starting_structure": "a calculated one from the Open Quantum Materials Database"}, "values": {"seebeck_coefficient_microvolt_per_K": null}, "ground_state": {"method": "r²SCAN+rVV10", "program": "dft", "energy_above_hull_meV_per_atom": 87, "magnetic_order": "none"}, "notes_on_the_results": {"notes": ["The interpolation misses further points near the edges by about 14 meV, which is more than our check allows. So the figures are only a guide, and aren't counted as this crystal's values.", "The bands are r²SCAN's, corrected by a fit to HSE06's own levels at 35 k-points. Near the edges the fit misses a point that is left out of it by about 3 meV, on average.", "The bands have a gap of 0.70 eV, against a gap of 0.50 eV in r²SCAN with spin–orbit coupling.", "Within 0.3 eV of their top, the valence bands have maxima at A (one valley) and at a point near k = (0.32, 0, 0.25) (6 valleys, 0.10 eV lower). Here k is in the reciprocal axes of the conventional cell. Valleys with a barrier of under 15 meV between them count as one.", "The undoped crystal's own electrons and holes change the coefficient by 10 μV/K or more up to 10¹⁹ per cm³ at 900 K, and the second set's often at heavier doping and lower temperature too. Those values hang on the gap, and on giving electrons and holes the same relaxation time.", "The undoped values hang on the gap, and the coefficient above all on the assumption that electrons and holes have the same relaxation time. At 600 K they hold only for a perfect crystal, since a real one's defects can outnumber so few carriers. At 300 K the gap is too wide for the sums to give them.", "The remaining notes are on the crystal's structure and ground state.", "Another structure of this formula, one built by analogy with a form of SnSb₄S₇, in space group P2_1/m, whose strongest bonds, judged by their lengths, form chains, lies 62 meV per atom below the crystal."]}, "run_times": {"this_property": ["r²SCAN single point, 2 runs (12 atoms): 6 s (36 k-points) and 13 s (200 k-points) on 4 vCPUs (AMD EPYC).", "r²SCAN single point with band energies (12 atoms, 144 k-points, bands at 60 k-points): 14 s on 16 vCPUs (AMD EPYC).", "r²SCAN single point with band energies (12 atoms, 144 k-points, bands at 3 k-points): 9 s on 4 vCPUs (AMD EPYC).", "r²SCAN+SOC single point with band energies, 4 runs (12 atoms, 144 k-points): from 9 s (bands at 10 k-points) to 38 s (bands at 55 k-points) on 16 vCPUs (AMD EPYC), summing to 74 s.", "Gaussian-process model of a hybrid's correction to the bands, 3 runs: 1 to 2 s each on 4 vCPUs (AMD EPYC), summing to 4 s.", "HSE06+SOC single point with band energies, 2 runs (12 atoms, 25 k-points, light settings): 2.5 min (bands at 12 k-points) and 4.1 min (bands at 18 k-points) on 16 vCPUs (AMD EPYC).", "BoltzTraP2, band interpolation and Boltzmann transport (12 atoms, 10 bands, 61 irreducible k-points): 5 s on 4 vCPUs (AMD EPYC).", "BoltzTraP2, band interpolation and search for valleys (12 atoms, 10 bands, 61 irreducible k-points): 3 s on 4 vCPUs (AMD EPYC).", "Together these used 2.2 vCPU-hours."]}}